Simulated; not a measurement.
{"formula": "CuFeTeO6", "space_group": "P4_2nm", "property": "dielectric response", "method": {"name": "r²SCAN+U (U = 2.5 eV on Fe) finite displacements for the vibrations and the Born charges, by forces and Berry phases, and HSE06 perturbation theory for the electronic permittivity, at 0 K, in its magnetic order", "program": "dft", "known_error": "In our tests of this method on magnetic insulators in which HSE06 gave a value, most of them with a U, the electronic permittivity was typically 5% from the measured one (12 crystals, whose mean errors reached 10%), and the static one typically 7% (15, many measured at room temperature, whose mean errors reached 21%)."}, "notes": ["Perturbation theory here doesn't take r²SCAN with spin, so the electronic permittivity is HSE06's, on the same structure.", "The indices and the reflectance, at normal incidence, hold well below the gap and above the vibrations, and the polarisability is by Clausius and Mossotti's relation. A single permittivity is a mean over directions, and the single index and the reflectance follow from the mean electronic permittivity. The principal indices are listed lowest first, and the birefringence is their spread.", "Tensors have x along a and y in the plane of a and b, and a Born tensor is that of the atom at its site's listed position, with a row for each direction of the field. An element's sites are numbered in the structure's order.", "The listed frequencies are harmonic, at Γ and transverse, with each degenerate set given once. Stability away from Γ wasn't calculated.", "The static permittivity is for a cell that keeps its shape, so it leaves out any part from a piezoelectric strain.", "The values leave out spin–orbit coupling.", "The remaining notes are on the crystal's structure and ground state.", "r²SCAN binds monovalent Cu in oxides too weakly against divalent Cu and the metal, by about 0.1 eV for each Cu atom in our test against measurement. So it makes Cu₂O unstable against CuO and Cu, though the real one is stable.", "r²SCAN+U can choose the wrong magnetic order, or give one to a crystal that really has none."], "caution": "Some of these results are doubtful; see the notes after them.", "values": {"static_permittivity": 17.0, "electronic_permittivity": 7.35, "ionic_permittivity": 9.68, "refractive_index": 2.71, "principal_refractive_indices": [2.623, 2.623, 2.882], "birefringence": 0.259, "reflectance_below_the_gap": 0.213, "electronic_polarisability_Å3_per_formula_unit": 15.4, "static_permittivity_tensor": [[17.3, 0, 0], [0, 17.3, 0], [0, 0, 16.5]], "electronic_permittivity_tensor": [[6.88, 0, 0], [0, 6.88, 0], [0, 0, 8.3]], "born_charges_e": [{"site": "Cu", "mean": 2.83, "tensor": [[2.89, -1.06, 0], [-1.06, 2.89, 0], [0, 0, 2.72]]}, {"site": "Fe", "mean": 4.48, "tensor": [[4.18, -0.4, 0], [-0.4, 4.18, 0], [0, 0, 5.09]]}, {"site": "Te", "mean": 6.38, "tensor": [[6.29, -1.1, 0], [-1.1, 6.29, 0], [0, 0, 6.56]]}, {"site": "O1", "mean": -2.45, "tensor": [[-2.56, -1.45, 0.73], [-1.45, -2.56, 0.73], [-0.01, -0.01, -2.22]]}, {"site": "O2", "mean": -2.08, "tensor": [[-1.85, -0.58, 0.21], [-0.58, -1.85, 0.21], [-0.08, -0.08, -2.56]]}, {"site": "O3", "mean": -2.32, "tensor": [[-2.28, -1.18, 0.04], [-1.18, -2.28, 0.04], [-0.17, -0.17, -2.4]]}], "infrared_active_frequencies_cm-1": [119, 161, 229, 244, 274, 285, 289, 309, 319, 323, 445, 452, 485, 495, 536, 550, 559, 587, 613, 633, 702, 727], "permittivity_that_each_adds": [0.06, 0.06, 0.78, 0.0, 1.5, 0.34, 0.58, 0.09, 0.25, 1.35, 0.02, 2.31, 0.0, 0.52, 0.02, 0.0, 0.75, 0.0, 1.01, 0.0, 0.03, 0.01], "other_optical_frequencies_cm-1": [123, 181, 202, 255, 257, 294, 323, 374, 394, 517, 550, 580, 641, 704, 739], "highest_polar_longitudinal_frequency_cm-1": 736}, "structure": {"cell": {"a": 4.572, "c": 9.062}, "sites": [["Cu", "2a", 0, 0, 0], ["Fe", "2a", 0, 0, 0.3312], ["Te", "2a", 0, 0, 0.666], ["O", "4c", 0.1938, 0.1938, 0.5034], ["O", "4c", 0.1919, 0.1919, 0.8294], ["O", "4c", 0.2005, 0.2005, 0.1662]], "relaxed_in": "r²SCAN+U (U = 2.5 eV on Fe)", "starting_structure": "a calculated one from the Alexandria database"}, "ground_state": {"method": "r²SCAN+U", "program": "dft", "energy_above_hull_meV_per_atom": 2, "magnetic_order": "ferrimagnetic"}, "notes_on_the_results": {"notes": ["Of the 9.68 that the ions add to the mean permittivity, 2.31 comes from the vibration at 452 cm⁻¹ (kinetic energy 73% O and 15% Te), 1.50 from that at 274 cm⁻¹ (59% O, 22% Fe and 16% Cu) and 1.35 from that at 323 cm⁻¹ (36% O, 31% Te, 17% Fe and 16% Cu). The lowest vibration that adds 0.1 or more is at 229 cm⁻¹ (58% Fe and 29% O), and adds 0.78. The polar vibrations' mean frequency, weighted by what each adds and taken over inverse squares, is 340 cm⁻¹. That leaves out those under 161 cm⁻¹, which together add only 0.06.", "The lowest optical vibration's kinetic energy is 60% Te, 25% Fe and 13% O, and the highest one's 98% O.", "Where the gap without exact exchange is narrow or closed, as it is here, HSE06's electronic permittivity can be far off.", "Whether it has a gap depends on its magnetic state, since it is a metal in at least one other that was tried.", "A comparison in PBEsol, with a U of 7 eV on Cu and 3.5 eV on Fe, on the crystal relaxed again, gave no result. In PBEsol+U the crystal has no gap, so it screens a steady field completely. That relaxation, and any run in PBEsol with phonons or Berry phases, count in this record's times, but not in its values.", "The remaining notes are on the crystal's structure and ground state.", "The crystal has moments on Cu, which has no U, and in our tests on such compounds the gap in r²SCAN+U was typically a third of HSE06's."]}, "run_times": {"this_property": ["r²SCAN+U finite-difference Γ-point phonons with their ground state (18 atoms, 192 k-points, spin-polarised): 5.4 min on 16 vCPUs (AMD EPYC).", "r²SCAN+U single point with Berry-phase polarisation, 22 runs (18 atoms, 256 k-points, spin-polarised): 16 to 58 s each on 16 vCPUs, summing to 14 min.", "HSE06 single point (18 atoms, 75 k-points, spin-polarised): 60 s on 16 vCPUs (AMD EPYC).", "HSE06 DFPT permittivity and Born charges with their ground state (18 atoms, 75 k-points, further k-points of its own for the field's response, spin-polarised): 4.9 min on 32 vCPUs (AMD EPYC).", "PBEsol+U single point, 4 runs (18 atoms, spin-polarised): from 15 s (32 k-points, light settings) to 25 s (75 k-points) on 4 vCPUs (AMD EPYC), summing to 75 s.", "PBEsol+U single point (18 atoms, 486 k-points, spin-polarised): 23 s on 16 vCPUs (AMD EPYC).", "PBEsol+U search for the lowest filling of the orbitals, 2 runs (18 atoms, spin-polarised, light settings): 12 s (16 k-points) and 18 s (18 k-points) on 4 vCPUs (AMD EPYC).", "PBEsol+U relaxation, 2 runs (18 atoms, spin-polarised): 14 s (192 k-points, 2 steps) and 16 s (100 k-points, 7 steps) on 16 vCPUs (AMD EPYC).", "PBEsol+U single point with band energies, 4 runs (18 atoms, 486 k-points, spin-polarised): from 16 s (bands at 10 k-points) to 56 s (bands at 367 k-points) on 16 vCPUs (AMD EPYC), summing to 2.1 min.", "Together these used 8.9 vCPU-hours."]}}